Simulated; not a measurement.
{"formula": "Yb4Ge3O9F6", "space_group": "Cmcm", "property": "band gap", "method": {"name": "HSE06, without phonons or spin–orbit coupling", "program": "dft", "known_error": "We have no test on such magnets, and in our tests on 44 magnetic insulators of 3d metals HSE06 missed the measured gap by 0.7 eV on average."}, "notes": ["Spin–orbit coupling, which is left out, splits a partly filled f shell, and may change this gap markedly.", "Coordinates of k are in the reciprocal axes of the conventional cell.", "The remaining notes are on the crystal's structure and ground state.", "r²SCAN binds trivalent Yb too weakly, by about 0.6 eV for each Yb atom beyond its usual error, and divalent YbCl₂ by 0.4, in our tests against measurement. It also puts Yb's filled 4f levels too high, which narrows the gap of a compound of divalent Yb or closes it.", "r²SCAN can choose the wrong magnetic order, or give one to a crystal that really has none."], "caution": "The crystal's structure or ground state is in some doubt; see the notes after the results.", "values": {"band_gap_eV": 4.6, "gap_type": "direct", "valence_top_at": "Γ", "conduction_bottom_at": "Γ", "least_direct_gap_eV": 4.6, "band_gap_with_spin_orbit_eV": null}, "structure": {"cell": {"a": 14.775, "b": 10.664, "c": 7.008}, "sites": [["Yb", "8g", 0.1282, 0.2079, 0.25], ["Yb", "8g", 0.1454, 0.562, 0.25], ["Ge", "4a", 0, 0, 0], ["Ge", "8g", 0.1565, 0.8812, 0.25], ["O", "4c", 0, 0.0576, 0.25], ["O", "8g", 0.2109, 0.025, 0.25], ["O", "8g", 0.2203, 0.7451, 0.25], ["O", "16h", 0.0892, 0.1259, 0.5418], ["F", "4c", 0, 0.3054, 0.25], ["F", "4c", 0, 0.5919, 0.25], ["F", "16h", 0.1422, 0.3879, 0.0615]], "relaxed_in": "r²SCAN", "starting_structure": "a calculated one from the Materials Project"}, "ground_state": {"method": "r²SCAN", "program": "dft", "energy_above_hull_meV_per_atom": 0, "band_gap_eV": 0.85, "band_gap_with_spin_orbit_eV": 0.62, "magnetic_order": "ferromagnetic", "kind_of_order_is_decided_in_this_method": false}, "notes_on_the_results": {"notes": ["Both edges belong to the minority spin.", "The conduction bands are as low at the zone-boundary point k = (1, 0, 0), to within 0.01 eV.", "HSE06 with spin–orbit coupling isn't set up here for magnets. The change that the coupling makes in r²SCAN would leave a gap of 4.37 eV, but what it does to this partly filled shell there needn't hold in HSE06.", "The remaining notes are on the crystal's structure and ground state.", "The magnetic order is undecided, since the lowest states are too close to rank with confidence.", "The gap depends on the order: in r²SCAN and on the same k-points, another state, with opposed spins and no net moment, has a gap that is 0.10 eV wider.", "The ground state's band edges weren't searched for again with spin–orbit coupling, so its gap with that may be too wide."]}, "run_times": {"this_property": ["HSE06 single point with band energies (44 atoms, 12 k-points, bands at 7 k-points, spin-polarised): 24 min on 32 vCPUs (AMD EPYC)."]}}